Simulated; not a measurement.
{"formula": "MgHfPt6", "space_group": "P4/mmm", "property": "relaxed structure and formation energy", "method": {"name": "r²SCAN", "program": "our DFT code", "known_error": "On alloys and other crystals with few anions or none in our tests, it missed measured formation enthalpies by 0.05 eV per atom and volumes by 1.5% on average. Its competing phases and elements may have used any of our builds. Put on one zero, their energies agreed within 0.13 meV per atom in nine of ten, but about one magnetic run in fifty ended in another state."}, "notes": ["A learned potential took the relaxation's first steps, and DFT finished it. No distortion of lower symmetry was looked for, except any that an order of spins or orbitals brings, so the crystal may be unstable against one.", "The values with spin–orbit coupling rest on a further run, with no atom moved. All the others leave it out. In our tests on six compounds, our DFT code and VASP differed by 0.01 eV per atom on average in the coupling's effect on the formation energy.", "The hull is built from a list of measured and predicted phases of these elements, in the same method. Most of those were relaxed by a learned potential and then loosely by DFT, which in a few left the potential's cell as it was.", "In our tests the cohesive energies of 22 transition metals missed by 0.4 eV per atom on average, and a compound carries its elements' errors in proportion.", "The states at the Fermi level are averaged over about 0.1 eV.", "A label such as Pt1 counts that element's sites, in the structure's order.", "The formation energy is relative to hcp Mg, hcp Hf and fcc Pt.", "Our list of phases has no other structure of this formula, so none was compared."], "structure": {"cell": {"a": 3.979, "c": 7.882}, "sites": [["Mg", "1a", 0, 0, 0], ["Hf", "1b", 0, 0, 0.5], ["Pt", "1c", 0.5, 0.5, 0], ["Pt", "1d", 0.5, 0.5, 0.5], ["Pt", "4i", 0, 0.5, 0.2484]], "relaxed_in": "r²SCAN", "before_relaxation": {"source": "a calculated one from the Alexandria database", "space_group": "P4/mmm", "cell": {"a": 4.004, "c": 7.952}, "sites": [["Mg", "1a", 0, 0, 0], ["Hf", "1b", 0, 0, 0.5], ["Pt", "1c", 0.5, 0.5, 0], ["Pt", "1d", 0.5, 0.5, 0.5], ["Pt", "4i", 0, 0.5, 0.2492]]}}, "values": {"formation_energy_eV_per_atom": -0.92, "energy_above_hull_meV_per_atom": 0, "cohesive_energy_eV_per_atom": 6.19, "band_gap_eV": 0.0, "states_at_fermi_level_per_eV_per_atom": 0.67, "unenhanced_sommerfeld_coefficient_mJ_per_K2_per_mol_of_atoms": 1.58, "density_g_per_cm3": 18.28, "volume_Å3_per_atom": 15.6, "magnetic_order": "none", "formation_energy_with_spin_orbit_eV_per_atom": -0.894, "band_gap_with_spin_orbit_eV": 0.0, "states_at_fermi_level_with_spin_orbit_per_eV_per_atom": 0.69, "dimensions_of_bonding": 3, "is_polar": false, "nearest_neighbours_Å": {"Mg–Pt": 2.79, "Pt–Pt": 2.79, "Hf–Pt": 2.81}, "neighbours": {"Mg": "12 Pt (8 at 2.79 and 4 at 2.81 Å) [cuboctahedron]", "Hf": "12 Pt at 2.81 Å [cuboctahedron]", "Pt1": "8 Pt at 2.79 Å and 4 Mg at 2.81 Å [cuboctahedron]", "Pt2": "8 Pt at 2.81 Å and 4 Hf at 2.81 Å [cuboctahedron]", "Pt3": "2 Mg at 2.79 Å, 8 Pt (2 at 2.79 and 6 at 2.81 Å) and 2 Hf at 2.81 Å [cuboctahedron]"}, "shortest_distances_of_other_pairs_Å": {"Mg–Hf": 3.94, "Mg–Mg": 3.98, "Hf–Hf": 3.98}, "lowest_mixture_of_other_formulas": [{"formula": "Mg2HfPt9", "space_group": "P4/mmm", "share_of_atoms": 0.5, "formation_energy_eV_per_atom": -0.816, "structure_is_from": "Alexandria"}, {"formula": "MgHf2Pt9", "space_group": "P4/mmm", "share_of_atoms": 0.5, "formation_energy_eV_per_atom": -1.003, "structure_is_from": "Alexandria"}], "energy_above_that_mixture_meV_per_atom": -11}, "notes_on_the_results": {"notes": ["The relaxed crystal is itself among the listed phases, one from Alexandria.", "No lower state came from starting with parallel or opposed spins."]}, "run_times": {"relaxation_and_ground_state": ["The learned potential PET-MAD, first guess at the structure, which DFT may not use (8 atoms): 17 s on 4 vCPUs (AMD EPYC).", "Our DFT code, r²SCAN single point, 11 runs (8 atoms): from 11 s (294 k-points, light settings) to 22 s (294 k-points, spin-polarised, light settings) on 4 vCPUs (AMD EPYC), summing to 2.9 min.", "Our DFT code, r²SCAN relaxation (8 atoms, 294 k-points, 4 steps): 15 s on 4 vCPUs (AMD EPYC).", "Our DFT code, r²SCAN relaxation (8 atoms, 810 k-points, 4 steps): 10 s on 16 vCPUs (AMD EPYC).", "Our DFT code, r²SCAN single point with band energies (8 atoms, 384 k-points, bands at 178 k-points): 18 s on 4 vCPUs (AMD EPYC).", "Our DFT code, r²SCAN single point with density of states (8 atoms, 144 k-points, 1,152-point k-mesh for the density of states): 14 s on 4 vCPUs (AMD EPYC).", "Our DFT code, r²SCAN+SOC single point with density of states (8 atoms, 144 k-points, 1,152-point k-mesh for the density of states): 18 s on 16 vCPUs (AMD EPYC).", "Together these used 23 vCPU-minutes."]}}